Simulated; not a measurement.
{"formula": "Ba2Ca2Cu3HgO8", "space_group": "P4/mmm", "property": "altermagnetism and spin splitting", "method": {"name": "r²SCAN+U (U = 3 eV on Cu)", "program": "dft", "known_error": "Its classing of a given order agreed with a second analysis for all 137 antiferromagnets in our tests, so it is as sure as the calculated order and structure."}, "notes": ["The values leave out spin–orbit coupling.", "The remaining notes are on the crystal's structure and ground state.", "In our tests on ten oxides and oxychlorides of divalent Cu, the gap in r²SCAN with a U missed measured ones by 0.4 eV on average, and was from 1.0 too narrow to 0.4 too wide.", "r²SCAN+U can choose the wrong magnetic order, or give one to a crystal that really has none."], "structure": {"cell": {"a": 3.866, "c": 15.958}, "sites": [["Ba", "2g", 0, 0, 0.3156], ["Ca", "2g", 0, 0, 0.0989], ["Cu", "1c", 0.5, 0.5, 0], ["Cu", "2h", 0.5, 0.5, 0.1931], ["Hg", "1d", 0.5, 0.5, 0.5], ["O", "2f", 0, 0.5, 0], ["O", "2h", 0.5, 0.5, 0.3763], ["O", "4i", 0, 0.5, 0.1961]], "relaxed_in": "r²SCAN+U (U = 3 eV on Cu)", "starting_structure": "a calculated one from the Materials Project"}, "values": {"is_altermagnet": false, "largest_spin_moment_within_a_sphere_μB": 0.55}, "ground_state": {"method": "r²SCAN+U", "program": "dft", "energy_above_hull_meV_per_atom": 5, "magnetic_order": "antiferromagnetic"}, "notes_on_the_results": {"notes": ["In the calculated order, spins are opposed in all of the Cu1–Cu2 pairs at 3.08 Å and in all of the Cu1–Cu1 pairs at 3.87 Å. An element's sites are numbered as they come in the structure. The real crystal's pattern can be another.", "It isn't an altermagnet, since a translation takes one spin's atoms to the other's, which makes the two spins' bands the same at every k-point. None of the orders that were searched is one."]}}